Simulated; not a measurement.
{"material": "amorphous Zr₀.₆Al₀.₄O₁.₁N₀.₄₇ on GaN", "family": "amorphous insulators on GaN and silicon carbide", "design": {"channel": "GaN", "host": "Zr", "guest": "Al", "share": 0.4, "nitrogen": 0.3}, "what": "one periodic stack of amorphous Zr₀.₆Al₀.₄O₁.₁N₀.₄₇ and GaN(0001), with two interfaces", "formula": "Al18Ga120Zr27H18N144O54", "method": "Quenched from the melt with the learned potential PET-MAD, and partly relaxed in r²SCAN with the channel's inner planes held. The barriers use this stack's line-up, HSE06 edges for the channel, and dielectric-dependent PBE0 edges for the vibrating glass. The channel is two mirrored halves, whose backs are capped with hydrogen and face each other across a gap.", "check_against_measurements": {"summary": "Barriers for holes were compared with 18 photoemission values from three groups, mostly of simple oxides on GaN. A change of insulator within one group's values was 0.63 eV off, against 1.03 eV for predicting no change, but among the metal oxides alone it was hardly better than predicting no change. Barriers for electrons failed the same check (1.6 eV off, no better than no change), and oxynitrides, the interface's own dipole and the other properties are unchecked.", "properties": {"barrier for holes": {"bar": "missed, with an error in a change of 0.63 eV, where 0.5 was allowed and predicting no change gives 1.03", "least_change_taken_as_resolved": "0.65 eV"}}, "failed": {"barrier for electrons": "an error in a change of 1.63 eV, against a bar of 0.50 and 1.60 for predicting no change"}}, "known_limit": "Against 12 measured cases on GaN and SiC, ten of this method's conduction edges were within about 0.8 eV, as often high as low. MgO's was about 3 eV too low, and that of an oxide of Al and Ti 1.5 eV too high. So a change in the barrier for electrons between insulators was no better than predicting none.", "caveats": ["By our own rule, a cell is partly crystallised if its cations' strongest Bragg peak is over half a perfect crystal's. Glassy ones have 0.15 to 0.4 of it, and some lie between.", "The hybrid's gaps of these glasses can miss those of real films by about 2 eV either way. Silica's is 9.9 eV against a measured 8.9 (Afanas'ev and Stesmans, 2000), and MgO's barriers on GaN are 2.3 eV for holes and 0.1 for electrons, against a measured 1.2 and 2.8 (Supardan and colleagues, 2019)."], "against_photoemission": "This very pair wasn't compared. In the check's ZrO₂ on GaN, the insulator's conduction edge over the channel's valence edge is 0.32 eV below one group's measured value, and the barrier for holes is 0.75 eV above one group's measured value. Nitrogen moves the valence edge, and this design may miss by another amount.", "quench_ps": 13.8, "partly_crystallised": false, "strongest_bragg_peak_of_the_cations": 0.187, "barriers_ev": {"electrons": 0.622, "holes": 0.293}, "r2scan_gap_at_one_k_point_ev": 1.821, "largest_force_left_ev_angstrom": 0.123, "structure_from_learned_potential": {"lattice_angstrom": [[9.567, 5.524, 0.0], [-9.567, 5.524, 0.0], [0.0, 0.0, 45.027]], "sites_fractional": [["Ga", 0.9958, 0.5041, 0.6239], ["Ga", 0.1646, 0.8343, 0.6248], ["Ga", 0.0019, 0.0038, 0.6251], ["Ga", 0.1689, 0.341, 0.6251], ["Ga", 0.3379, 0.6782, 0.6236], ["Ga", 0.3351, 0.1734, 0.6214], ["Ga", 0.4991, 0.5085, 0.6224], ["Ga", 0.6704, 0.8425, 0.6214], ["Ga", 0.502, 0.0091, 0.6221], ["Ga", 0.6704, 0.341, 0.6195], ["Ga", 0.8328, 0.6745, 0.6221], ["Ga", 0.8344, 0.1713, 0.6231], ["N", 0.1664, 0.6692, 0.6102], ["N", 0.331, 0.0018, 0.6095], ["N", 0.1665, 0.1729, 0.6095], ["N", 0.3318, 0.5075, 0.6091], ["N", 0.5031, 0.8423, 0.6088], ["N", 0.5011, 0.3418, 0.6082], ["N", 0.6658, 0.6736, 0.6077], ["N", 0.8378, 0.0069, 0.6087], ["N", 0.6696, 0.1716, 0.6079], ["N", 0.8365, 0.5095, 0.6075], ["N", 0.0031, 0.8395, 0.6088], ["N", 0.0008, 0.3394, 0.6099], ["Ga", 0.1664, 0.6669, 0.5662], ["Ga", 0.3323, 0.9994, 0.5656], ["Ga", 0.1657, 0.1673, 0.566], ["Ga", 0.3326, 0.5006, 0.5657], ["Ga", 0.5003, 0.834, 0.5653], ["Ga", 0.4998, 0.3347, 0.5649], ["Ga", 0.6667, 0.6672, 0.5649], ["Ga", 0.8347, 0.0011, 0.5655], ["Ga", 0.6675, 0.1667, 0.5648], ["Ga", 0.8348, 0.5018, 0.5648], ["Ga", 0.0009, 0.8346, 0.5657], ["Ga", 0.0005, 0.3343, 0.5661], ["N", 0.0, 0.5, 0.5512], ["N", 0.1667, 0.8333, 0.5512], ["N", 0.0, 0.0, 0.5512], ["N", 0.1667, 0.3333, 0.5512], ["N", 0.3333, 0.6667, 0.5512], ["N", 0.3333, 0.1667, 0.5512], ["N", 0.5, 0.5, 0.5512], ["N", 0.6667, 0.8333, 0.5512], ["N", 0.5, 0.0, 0.5512], ["N", 0.6667, 0.3333, 0.5512], ["N", 0.8333, 0.6667, 0.5512], ["N", 0.8333, 0.1667, 0.5512], ["Ga", 0.0, 0.5, 0.5078], ["Ga", 0.1667, 0.8333, 0.5078], ["Ga", 0.0, 0.0, 0.5078], ["Ga", 0.1667, 0.3333, 0.5078], ["Ga", 0.3333, 0.6667, 0.5078], ["Ga", 0.3333, 0.1667, 0.5078], ["Ga", 0.5, 0.5, 0.5078], ["Ga", 0.6667, 0.8333, 0.5078], ["Ga", 0.5, 0.0, 0.5078], ["Ga", 0.6667, 0.3333, 0.5078], ["Ga", 0.8333, 0.6667, 0.5078], ["Ga", 0.8333, 0.1667, 0.5078], ["N", 0.1667, 0.6667, 0.4935], ["N", 0.3333, 1.0, 0.4935], ["N", 0.1667, 0.1667, 0.4935], ["N", 0.3333, 0.5, 0.4935], ["N", 0.5, 0.8333, 0.4935], ["N", 0.5, 0.3333, 0.4935], ["N", 0.6667, 0.6667, 0.4935], ["N", 0.8333, 1.0, 0.4935], ["N", 0.6667, 0.1667, 0.4935], ["N", 0.8333, 0.5, 0.4935], ["N", 0.0, 0.8333, 0.4935], ["N", 1.0, 0.3333, 0.4935], ["Ga", 0.1667, 0.6667, 0.4501], ["Ga", 0.3333, 1.0, 0.4501], ["Ga", 0.1667, 0.1667, 0.4501], ["Ga", 0.3333, 0.5, 0.4501], ["Ga", 0.5, 0.8333, 0.4501], ["Ga", 0.5, 0.3333, 0.4501], ["Ga", 0.6667, 0.6667, 0.4501], ["Ga", 0.8333, 1.0, 0.4501], ["Ga", 0.6667, 0.1667, 0.4501], ["Ga", 0.8333, 0.5, 0.4501], ["Ga", 0.0, 0.8333, 0.4501], ["Ga", 1.0, 0.3333, 0.4501], ["N", 0.0, 0.5, 0.4359], ["N", 0.1667, 0.8333, 0.4359], ["N", 0.0, 0.0, 0.4359], ["N", 0.1667, 0.3333, 0.4359], ["N", 0.3333, 0.6667, 0.4359], ["N", 0.3333, 0.1667, 0.4359], ["N", 0.5, 0.5, 0.4359], ["N", 0.6667, 0.8333, 0.4359], ["N", 0.5, 0.0, 0.4359], ["N", 0.6667, 0.3333, 0.4359], ["N", 0.8333, 0.6667, 0.4359], ["N", 0.8333, 0.1667, 0.4359], ["Ga", 0.0, 0.5, 0.3924], ["Ga", 0.1667, 0.8333, 0.3924], ["Ga", 0.0, 0.0, 0.3924], ["Ga", 0.1667, 0.3333, 0.3924], ["Ga", 0.3333, 0.6667, 0.3924], ["Ga", 0.3333, 0.1667, 0.3924], ["Ga", 0.5, 0.5, 0.3924], ["Ga", 0.6667, 0.8333, 0.3924], ["Ga", 0.5, 0.0, 0.3924], ["Ga", 0.6667, 0.3333, 0.3924], ["Ga", 0.8333, 0.6667, 0.3924], ["Ga", 0.8333, 0.1667, 0.3924], ["N", 0.1667, 0.6667, 0.3782], ["N", 0.3333, 1.0, 0.3782], ["N", 0.1667, 0.1667, 0.3782], ["N", 0.3333, 0.5, 0.3782], ["N", 0.5, 0.8333, 0.3782], ["N", 0.5, 0.3333, 0.3782], ["N", 0.6667, 0.6667, 0.3782], ["N", 0.8333, 1.0, 0.3782], ["N", 0.6667, 0.1667, 0.3782], ["N", 0.8333, 0.5, 0.3782], ["N", 0.0, 0.8333, 0.3782], ["N", 1.0, 0.3333, 0.3782], ["H", 0.3333, 1.0, 0.3555], ["H", 0.1667, 0.1667, 0.3555], ["H", 0.3333, 0.5, 0.3555], ["H", 0.5, 0.8333, 0.3555], ["H", 0.6667, 0.6667, 0.3555], ["H", 0.6667, 0.1667, 0.3555], ["H", 0.8333, 0.5, 0.3555], ["H", 0.0, 0.8333, 0.3555], ["H", 1.0, 0.3333, 0.3555], ["Ga", 0.0041, 0.4991, 0.0022], ["Ga", 0.1758, 0.8344, 0.997], ["Ga", 0.0023, 0.0021, 0.9986], ["Ga", 0.1694, 0.3365, 0.9981], ["Ga", 0.3371, 0.6679, 0.9984], ["Ga", 0.3312, 0.1631, 0.9972], ["Ga", 0.4986, 0.4966, 0.9992], ["Ga", 0.6676, 0.8315, 0.9959], ["Ga", 0.5059, 0.0037, 0.0001], ["Ga", 0.6713, 0.3326, 0.0029], ["Ga", 0.8348, 0.6685, 0.0072], ["Ga", 0.8383, 0.1638, 0.0014], ["N", 0.1692, 0.6679, 0.0141], ["N", 0.3368, 0.0019, 0.014], ["N", 0.1682, 0.1683, 0.0134], ["N", 0.3358, 0.5011, 0.0136], ["N", 0.5043, 0.8334, 0.0133], ["N", 0.5012, 0.3303, 0.0138], ["N", 0.6651, 0.6638, 0.0137], ["N", 0.8337, 0.9945, 0.0135], ["N", 0.6738, 0.1681, 0.0149], ["N", 0.8369, 0.5017, 0.015], ["N", 0.0052, 0.8352, 0.0126], ["N", 0.0032, 0.3323, 0.0151], ["Ga", 0.1682, 0.668, 0.0573], ["Ga", 0.334, 0.0008, 0.057], ["Ga", 0.1676, 0.1676, 0.0568], ["Ga", 0.333, 0.5001, 0.0571], ["Ga", 0.5007, 0.8331, 0.0567], ["Ga", 0.4988, 0.3323, 0.0573], ["Ga", 0.6641, 0.6666, 0.0579], ["Ga", 0.833, 0.9983, 0.0571], ["Ga", 0.6672, 0.1658, 0.0582], ["Ga", 0.8339, 0.499, 0.0591], ["Ga", 0.0035, 0.8361, 0.0577], ["Ga", 0.0011, 0.3327, 0.058], ["N", 0.0, 0.5, 0.0719], ["N", 0.1667, 0.8333, 0.0719], ["N", 0.0, 0.0, 0.0719], ["N", 0.1667, 0.3333, 0.0719], ["N", 0.3333, 0.6667, 0.0719], ["N", 0.3333, 0.1667, 0.0719], ["N", 0.5, 0.5, 0.0719], ["N", 0.6667, 0.8333, 0.0719], ["N", 0.5, 0.0, 0.0719], ["N", 0.6667, 0.3333, 0.0719], ["N", 0.8333, 0.6667, 0.0719], ["N", 0.8333, 0.1667, 0.0719], ["Ga", 0.0, 0.5, 0.1154], ["Ga", 0.1667, 0.8333, 0.1154], ["Ga", 0.0, 0.0, 0.1154], ["Ga", 0.1667, 0.3333, 0.1154], ["Ga", 0.3333, 0.6667, 0.1154], ["Ga", 0.3333, 0.1667, 0.1154], ["Ga", 0.5, 0.5, 0.1154], ["Ga", 0.6667, 0.8333, 0.1154], ["Ga", 0.5, 0.0, 0.1154], ["Ga", 0.6667, 0.3333, 0.1154], ["Ga", 0.8333, 0.6667, 0.1154], ["Ga", 0.8333, 0.1667, 0.1154], ["N", 0.1667, 0.6667, 0.1296], ["N", 0.3333, 1.0, 0.1296], ["N", 0.1667, 0.1667, 0.1296], ["N", 0.3333, 0.5, 0.1296], ["N", 0.5, 0.8333, 0.1296], ["N", 0.5, 0.3333, 0.1296], ["N", 0.6667, 0.6667, 0.1296], ["N", 0.8333, 1.0, 0.1296], ["N", 0.6667, 0.1667, 0.1296], ["N", 0.8333, 0.5, 0.1296], ["N", 0.0, 0.8333, 0.1296], ["N", 1.0, 0.3333, 0.1296], ["Ga", 0.1667, 0.6667, 0.173], ["Ga", 0.3333, 1.0, 0.173], ["Ga", 0.1667, 0.1667, 0.173], ["Ga", 0.3333, 0.5, 0.173], ["Ga", 0.5, 0.8333, 0.173], ["Ga", 0.5, 0.3333, 0.173], ["Ga", 0.6667, 0.6667, 0.173], ["Ga", 0.8333, 1.0, 0.173], ["Ga", 0.6667, 0.1667, 0.173], ["Ga", 0.8333, 0.5, 0.173], ["Ga", 0.0, 0.8333, 0.173], ["Ga", 1.0, 0.3333, 0.173], ["N", 0.0, 0.5, 0.1873], ["N", 0.1667, 0.8333, 0.1873], ["N", 0.0, 0.0, 0.1873], ["N", 0.1667, 0.3333, 0.1873], ["N", 0.3333, 0.6667, 0.1873], ["N", 0.3333, 0.1667, 0.1873], ["N", 0.5, 0.5, 0.1873], ["N", 0.6667, 0.8333, 0.1873], ["N", 0.5, 0.0, 0.1873], ["N", 0.6667, 0.3333, 0.1873], ["N", 0.8333, 0.6667, 0.1873], ["N", 0.8333, 0.1667, 0.1873], ["Ga", 0.0, 0.5, 0.2307], ["Ga", 0.1667, 0.8333, 0.2307], ["Ga", 0.0, 0.0, 0.2307], ["Ga", 0.1667, 0.3333, 0.2307], ["Ga", 0.3333, 0.6667, 0.2307], ["Ga", 0.3333, 0.1667, 0.2307], ["Ga", 0.5, 0.5, 0.2307], ["Ga", 0.6667, 0.8333, 0.2307], ["Ga", 0.5, 0.0, 0.2307], ["Ga", 0.6667, 0.3333, 0.2307], ["Ga", 0.8333, 0.6667, 0.2307], ["Ga", 0.8333, 0.1667, 0.2307], ["N", 0.1667, 0.6667, 0.2449], ["N", 0.3333, 1.0, 0.2449], ["N", 0.1667, 0.1667, 0.2449], ["N", 0.3333, 0.5, 0.2449], ["N", 0.5, 0.8333, 0.2449], ["N", 0.5, 0.3333, 0.2449], ["N", 0.6667, 0.6667, 0.2449], ["N", 0.8333, 1.0, 0.2449], ["N", 0.6667, 0.1667, 0.2449], ["N", 0.8333, 0.5, 0.2449], ["N", 0.0, 0.8333, 0.2449], ["N", 1.0, 0.3333, 0.2449], ["H", 0.3333, 1.0, 0.2676], ["H", 0.1667, 0.1667, 0.2676], ["H", 0.3333, 0.5, 0.2676], ["H", 0.5, 0.8333, 0.2676], ["H", 0.6667, 0.6667, 0.2676], ["H", 0.6667, 0.1667, 0.2676], ["H", 0.8333, 0.5, 0.2676], ["H", 0.0, 0.8333, 0.2676], ["H", 1.0, 0.3333, 0.2676], ["O", 0.6823, 0.2319, 0.903], ["N", 0.2017, 0.86, 0.9556], ["N", 0.0014, 0.994, 0.6677], ["N", 0.6593, 0.4119, 0.7099], ["Zr", 0.3123, 0.3517, 0.928], ["O", 0.5327, 0.8399, 0.9068], ["Zr", 0.2897, 0.6911, 0.7562], ["Al", 0.1212, 0.6779, 0.6962], ["O", 0.6904, 0.7143, 0.7905], ["O", 0.7942, 0.5146, 0.8764], ["O", 0.9556, 0.2513, 0.9108], ["O", 0.5155, 0.0365, 0.6631], ["O", 0.688, 0.9214, 0.8307], ["O", 0.3599, 0.0137, 0.8998], ["Zr", 0.9905, 0.7326, 0.752], ["O", 0.0589, 0.6617, 0.8494], ["Zr", 0.1944, 0.1768, 0.6915], ["Zr", 0.0108, 0.5007, 0.8202], ["N", 0.9532, 0.6572, 0.7098], ["O", 0.3684, 0.1841, 0.7167], ["O", 0.9796, 0.4948, 0.9051], ["O", 0.6265, 0.6518, 0.7146], ["O", 0.8609, 0.8397, 0.7448], ["Al", 0.6548, 0.5417, 0.7853], ["Zr", 0.156, 0.5313, 0.9335], ["O", 0.6805, 0.8068, 0.957], ["O", 0.9214, 0.2929, 0.7857], ["Zr", 0.3858, 0.8624, 0.9361], ["Al", 0.6679, 0.6883, 0.6764], ["Zr", 0.8431, 0.1295, 0.8174], ["O", 0.3546, 0.4027, 0.7168], ["N", 0.0055, 0.1671, 0.7135], ["N", 0.1536, 0.5343, 0.7121], ["Zr", 0.5263, 0.2064, 0.6885], ["O", 0.3512, 0.1874, 0.6624], ["O", 0.7998, 0.7473, 0.8501], ["Zr", 0.3376, 0.5599, 0.6924], ["N", 0.0587, 0.8294, 0.8928], ["O", 0.6866, 0.8541, 0.664], ["Al", 0.9926, 0.824, 0.6828], ["Zr", 0.3078, 0.0169, 0.7433], ["O", 0.6799, 0.338, 0.9601], ["N", 0.1457, 0.9761, 0.8353], ["O", 0.3813, 0.7591, 0.8457], ["N", 0.3214, 0.6713, 0.9564], ["O", 0.4943, 0.3279, 0.909], ["N", 0.3393, 0.179, 0.9543], ["O", 0.5012, 0.4654, 0.7623], ["Al", 0.7484, 0.3324, 0.8692], ["O", 0.5135, 0.6118, 0.8413], ["O", 0.8305, 0.9124, 0.9011], ["N", 0.0595, 0.595, 0.7744], ["O", 0.3807, 0.9777, 0.833], ["Zr", 0.4164, 0.666, 0.8824], ["N", 0.1623, 0.3454, 0.9553], ["Al", 0.677, 0.7572, 0.8275], ["O", 0.3635, 0.127, 0.7881], ["Zr", 0.1493, 0.1432, 0.8141], ["Zr", 0.4965, 0.8937, 0.8121], ["N", 0.4523, 0.7216, 0.7859], ["O", 0.6854, 0.35, 0.6597], ["Zr", 0.5463, 0.2415, 0.8107], ["Zr", 0.2389, 0.8561, 0.8665], ["O", 0.2554, 0.7174, 0.8993], ["O", 0.2469, 0.4635, 0.8983], ["O", 0.3169, 0.3405, 0.8149], ["Zr", 0.6382, 0.7936, 0.7519], ["O", 0.1189, 0.9805, 0.7171], ["Zr", 0.3325, 0.5302, 0.8122], ["N", 0.2231, 0.4688, 0.7689], ["O", 0.5035, 0.5549, 0.6626], ["N", 0.6541, 0.3015, 0.7702], ["N", 0.5295, 0.067, 0.7234], ["N", 0.8774, 0.3138, 0.8468], ["O", 0.9835, 0.4744, 0.9611], ["N", 0.1771, 0.3538, 0.6678], ["O", 0.2001, 0.1924, 0.762], ["O", 0.6387, 0.1152, 0.8065], ["Al", 0.668, 0.7976, 0.919], ["O", 0.7224, 0.9622, 0.7135], ["Al", 0.8107, 0.5153, 0.6813], ["Zr", 0.6979, 0.1573, 0.7562], ["O", 0.0216, 0.0242, 0.9569], ["Al", 0.5025, 0.185, 0.8921], ["Al", 0.309, 0.3716, 0.7569], ["O", 0.8602, 0.1689, 0.9599], ["Zr", 0.0075, 0.3391, 0.6908], ["N", 0.1622, 0.4776, 0.8373], ["Al", 0.9729, 0.6331, 0.8857], ["Al", 0.5426, 0.4715, 0.7232], ["Zr", 0.0035, 0.0411, 0.7486], ["Al", 0.0363, 0.4247, 0.7584], ["O", 0.3602, 0.719, 0.6649], ["N", 0.8193, 0.6762, 0.6639], ["N", 0.4471, 0.7377, 0.7235], ["Zr", 0.0511, 0.3177, 0.8704], ["O", 0.1263, 0.9207, 0.7733], ["O", 0.9654, 0.4942, 0.6662], ["Zr", 0.1721, 0.9955, 0.9327], ["N", 0.5662, 0.2732, 0.8567], ["O", 0.4897, 0.4595, 0.9584], ["O", 0.1332, 0.8027, 0.6663], ["Zr", 0.6105, 0.5072, 0.8672], ["Al", 0.7667, 0.4279, 0.7421], ["Zr", 0.5327, 0.9108, 0.6961], ["O", 0.1473, 0.1707, 0.9095], ["O", 0.8738, 0.3459, 0.7322], ["Al", 0.2533, 0.9573, 0.8047], ["O", 0.3402, 0.8856, 0.7796], ["N", 0.567, 0.6174, 0.8982], ["Zr", 0.9571, 0.92, 0.8696], ["N", 0.0078, 0.1422, 0.8471], ["O", 0.6945, 0.9781, 0.7716], ["O", 0.6345, 0.4633, 0.8189], ["O", 0.9602, 0.0673, 0.7917], ["O", 0.5281, 0.0163, 0.9596], ["Al", 0.0116, 0.168, 0.9389], ["Zr", 0.8312, 0.3094, 0.9362], ["Al", 0.5217, 0.3216, 0.9486], ["O", 0.7986, 0.5753, 0.7634], ["O", 0.2265, 0.8116, 0.726], ["O", 0.8491, 0.1643, 0.6648], ["Al", 0.8587, 0.0253, 0.6845]]}, "structure_after_r2scan": {"lattice_angstrom": [[9.567, 5.524, 0.0], [-9.567, 5.524, 0.0], [0.0, 0.0, 45.027]], "sites_fractional": [["Ga", 0.9923, 0.4998, 0.6244], ["Ga", 0.1596, 0.8282, 0.6257], ["Ga", 0.9969, 0.9975, 0.625], ["Ga", 0.1642, 0.3352, 0.6251], ["Ga", 0.3345, 0.6734, 0.6235], ["Ga", 0.3312, 0.1682, 0.6213], ["Ga", 0.4949, 0.5029, 0.6224], ["Ga", 0.6662, 0.8372, 0.6219], ["Ga", 0.4982, 0.0039, 0.6226], ["Ga", 0.6668, 0.3357, 0.6205], ["Ga", 0.8284, 0.6692, 0.6231], ["Ga", 0.8297, 0.1657, 0.623], ["N", 0.1631, 0.6651, 0.6104], ["N", 0.3268, 0.9962, 0.6098], ["N", 0.1625, 0.1676, 0.6095], ["N", 0.3282, 0.5028, 0.6091], ["N", 0.5001, 0.838, 0.6089], ["N", 0.4982, 0.3371, 0.6084], ["N", 0.6622, 0.6691, 0.608], ["N", 0.8333, 0.0016, 0.6087], ["N", 0.6655, 0.1671, 0.6081], ["N", 0.8326, 0.5046, 0.6081], ["N", 0.9989, 0.8335, 0.6092], ["N", 0.9964, 0.3349, 0.61], ["Ga", 0.1658, 0.6665, 0.5663], ["Ga", 0.3317, 0.9985, 0.5659], ["Ga", 0.1652, 0.1667, 0.566], ["Ga", 0.3321, 0.5001, 0.5658], ["Ga", 0.5001, 0.8338, 0.5654], ["Ga", 0.4998, 0.3343, 0.5651], ["Ga", 0.6664, 0.6669, 0.5652], ["Ga", 0.834, 0.0003, 0.5655], ["Ga", 0.6669, 0.1663, 0.5651], ["Ga", 0.8342, 0.5014, 0.5652], ["Ga", 0.0003, 0.8337, 0.566], ["Ga", 0.9999, 0.3339, 0.5662], ["N", 0.0, 0.5, 0.5512], ["N", 0.1667, 0.8333, 0.5512], ["N", 0.0, 0.0, 0.5512], ["N", 0.1667, 0.3333, 0.5512], ["N", 0.3333, 0.6667, 0.5512], ["N", 0.3333, 0.1667, 0.5512], ["N", 0.5, 0.5, 0.5512], ["N", 0.6667, 0.8333, 0.5512], ["N", 0.5, 0.0, 0.5512], ["N", 0.6667, 0.3333, 0.5512], ["N", 0.8333, 0.6667, 0.5512], ["N", 0.8333, 0.1667, 0.5512], ["Ga", 0.0, 0.5, 0.5078], ["Ga", 0.1667, 0.8333, 0.5078], ["Ga", 0.0, 0.0, 0.5078], ["Ga", 0.1667, 0.3333, 0.5078], ["Ga", 0.3333, 0.6667, 0.5078], ["Ga", 0.3333, 0.1667, 0.5078], ["Ga", 0.5, 0.5, 0.5078], ["Ga", 0.6667, 0.8333, 0.5078], ["Ga", 0.5, 0.0, 0.5078], ["Ga", 0.6667, 0.3333, 0.5078], ["Ga", 0.8333, 0.6667, 0.5078], ["Ga", 0.8333, 0.1667, 0.5078], ["N", 0.1667, 0.6667, 0.4935], ["N", 0.3333, 1.0, 0.4935], ["N", 0.1667, 0.1667, 0.4935], ["N", 0.3333, 0.5, 0.4935], ["N", 0.5, 0.8333, 0.4935], ["N", 0.5, 0.3333, 0.4935], ["N", 0.6667, 0.6667, 0.4935], ["N", 0.8333, 1.0, 0.4935], ["N", 0.6667, 0.1667, 0.4935], ["N", 0.8333, 0.5, 0.4935], ["N", 0.0, 0.8333, 0.4935], ["N", 1.0, 0.3333, 0.4935], ["Ga", 0.1667, 0.6667, 0.4501], ["Ga", 0.3333, 1.0, 0.4501], ["Ga", 0.1667, 0.1667, 0.4501], ["Ga", 0.3333, 0.5, 0.4501], ["Ga", 0.5, 0.8333, 0.4501], ["Ga", 0.5, 0.3333, 0.4501], ["Ga", 0.6667, 0.6667, 0.4501], ["Ga", 0.8333, 1.0, 0.4501], ["Ga", 0.6667, 0.1667, 0.4501], ["Ga", 0.8333, 0.5, 0.4501], ["Ga", 0.0, 0.8333, 0.4501], ["Ga", 1.0, 0.3333, 0.4501], ["N", 0.0, 0.5, 0.4359], ["N", 0.1667, 0.8333, 0.4359], ["N", 0.0, 0.0, 0.4359], ["N", 0.1667, 0.3333, 0.4359], ["N", 0.3333, 0.6667, 0.4359], ["N", 0.3333, 0.1667, 0.4359], ["N", 0.5, 0.5, 0.4359], ["N", 0.6667, 0.8333, 0.4359], ["N", 0.5, 0.0, 0.4359], ["N", 0.6667, 0.3333, 0.4359], ["N", 0.8333, 0.6667, 0.4359], ["N", 0.8333, 0.1667, 0.4359], ["Ga", 0.0, 0.5, 0.3924], ["Ga", 0.1667, 0.8333, 0.3924], ["Ga", 0.0, 0.0, 0.3924], ["Ga", 0.1667, 0.3333, 0.3924], ["Ga", 0.3333, 0.6667, 0.3924], ["Ga", 0.3333, 0.1667, 0.3924], ["Ga", 0.5, 0.5, 0.3924], ["Ga", 0.6667, 0.8333, 0.3924], ["Ga", 0.5, 0.0, 0.3924], ["Ga", 0.6667, 0.3333, 0.3924], ["Ga", 0.8333, 0.6667, 0.3924], ["Ga", 0.8333, 0.1667, 0.3924], ["N", 0.1667, 0.6667, 0.3782], ["N", 0.3333, 1.0, 0.3782], ["N", 0.1667, 0.1667, 0.3782], ["N", 0.3333, 0.5, 0.3782], ["N", 0.5, 0.8333, 0.3782], ["N", 0.5, 0.3333, 0.3782], ["N", 0.6667, 0.6667, 0.3782], ["N", 0.8333, 1.0, 0.3782], ["N", 0.6667, 0.1667, 0.3782], ["N", 0.8333, 0.5, 0.3782], ["N", 0.0, 0.8333, 0.3782], ["N", 1.0, 0.3333, 0.3782], ["H", 0.3333, 1.0, 0.3555], ["H", 0.1667, 0.1667, 0.3555], ["H", 0.3333, 0.5, 0.3555], ["H", 0.5, 0.8333, 0.3555], ["H", 0.6667, 0.6667, 0.3555], ["H", 0.6667, 0.1667, 0.3555], ["H", 0.8333, 0.5, 0.3555], ["H", 0.0, 0.8333, 0.3555], ["H", 1.0, 0.3333, 0.3555], ["Ga", 0.0039, 0.4971, 0.0029], ["Ga", 0.1749, 0.8337, 0.9968], ["Ga", 0.0026, 0.0025, 0.9982], ["Ga", 0.1716, 0.3373, 0.9978], ["Ga", 0.336, 0.6672, 0.9987], ["Ga", 0.3303, 0.1611, 0.9974], ["Ga", 0.5, 0.495, 0.9993], ["Ga", 0.6656, 0.8276, 0.9959], ["Ga", 0.5049, 0.0009, 0.0], ["Ga", 0.6708, 0.3311, 0.003], ["Ga", 0.8354, 0.6678, 0.0069], ["Ga", 0.8395, 0.1636, 0.0015], ["N", 0.1683, 0.6671, 0.0144], ["N", 0.3368, 0.0002, 0.0141], ["N", 0.1681, 0.1678, 0.0134], ["N", 0.3379, 0.5012, 0.0136], ["N", 0.5043, 0.8323, 0.0136], ["N", 0.5012, 0.3287, 0.0142], ["N", 0.6657, 0.6623, 0.014], ["N", 0.8327, 0.9923, 0.0132], ["N", 0.6735, 0.1662, 0.0148], ["N", 0.8364, 0.5007, 0.0151], ["N", 0.0051, 0.8355, 0.0126], ["N", 0.0047, 0.331, 0.0156], ["Ga", 0.1681, 0.6682, 0.0573], ["Ga", 0.334, 0.0007, 0.0569], ["Ga", 0.1675, 0.1678, 0.0567], ["Ga", 0.3332, 0.5001, 0.0569], ["Ga", 0.5006, 0.8329, 0.0567], ["Ga", 0.4986, 0.332, 0.0574], ["Ga", 0.6642, 0.6664, 0.0578], ["Ga", 0.8328, 0.9979, 0.0568], ["Ga", 0.6671, 0.1654, 0.058], ["Ga", 0.8338, 0.4991, 0.059], ["Ga", 0.0035, 0.8363, 0.0574], ["Ga", 0.0014, 0.3324, 0.0581], ["N", 0.0, 0.5, 0.0719], ["N", 0.1667, 0.8333, 0.0719], ["N", 0.0, 0.0, 0.0719], ["N", 0.1667, 0.3333, 0.0719], ["N", 0.3333, 0.6667, 0.0719], ["N", 0.3333, 0.1667, 0.0719], ["N", 0.5, 0.5, 0.0719], ["N", 0.6667, 0.8333, 0.0719], ["N", 0.5, 0.0, 0.0719], ["N", 0.6667, 0.3333, 0.0719], ["N", 0.8333, 0.6667, 0.0719], ["N", 0.8333, 0.1667, 0.0719], ["Ga", 0.0, 0.5, 0.1154], ["Ga", 0.1667, 0.8333, 0.1154], ["Ga", 0.0, 0.0, 0.1154], ["Ga", 0.1667, 0.3333, 0.1154], ["Ga", 0.3333, 0.6667, 0.1154], ["Ga", 0.3333, 0.1667, 0.1154], ["Ga", 0.5, 0.5, 0.1154], ["Ga", 0.6667, 0.8333, 0.1154], ["Ga", 0.5, 0.0, 0.1154], ["Ga", 0.6667, 0.3333, 0.1154], ["Ga", 0.8333, 0.6667, 0.1154], ["Ga", 0.8333, 0.1667, 0.1154], ["N", 0.1667, 0.6667, 0.1296], ["N", 0.3333, 1.0, 0.1296], ["N", 0.1667, 0.1667, 0.1296], ["N", 0.3333, 0.5, 0.1296], ["N", 0.5, 0.8333, 0.1296], ["N", 0.5, 0.3333, 0.1296], ["N", 0.6667, 0.6667, 0.1296], ["N", 0.8333, 1.0, 0.1296], ["N", 0.6667, 0.1667, 0.1296], ["N", 0.8333, 0.5, 0.1296], ["N", 0.0, 0.8333, 0.1296], ["N", 1.0, 0.3333, 0.1296], ["Ga", 0.1667, 0.6667, 0.173], ["Ga", 0.3333, 1.0, 0.173], ["Ga", 0.1667, 0.1667, 0.173], ["Ga", 0.3333, 0.5, 0.173], ["Ga", 0.5, 0.8333, 0.173], ["Ga", 0.5, 0.3333, 0.173], ["Ga", 0.6667, 0.6667, 0.173], ["Ga", 0.8333, 1.0, 0.173], ["Ga", 0.6667, 0.1667, 0.173], ["Ga", 0.8333, 0.5, 0.173], ["Ga", 0.0, 0.8333, 0.173], ["Ga", 1.0, 0.3333, 0.173], ["N", 0.0, 0.5, 0.1873], ["N", 0.1667, 0.8333, 0.1873], ["N", 0.0, 0.0, 0.1873], ["N", 0.1667, 0.3333, 0.1873], ["N", 0.3333, 0.6667, 0.1873], ["N", 0.3333, 0.1667, 0.1873], ["N", 0.5, 0.5, 0.1873], ["N", 0.6667, 0.8333, 0.1873], ["N", 0.5, 0.0, 0.1873], ["N", 0.6667, 0.3333, 0.1873], ["N", 0.8333, 0.6667, 0.1873], ["N", 0.8333, 0.1667, 0.1873], ["Ga", 0.0, 0.5, 0.2307], ["Ga", 0.1667, 0.8333, 0.2307], ["Ga", 0.0, 0.0, 0.2307], ["Ga", 0.1667, 0.3333, 0.2307], ["Ga", 0.3333, 0.6667, 0.2307], ["Ga", 0.3333, 0.1667, 0.2307], ["Ga", 0.5, 0.5, 0.2307], ["Ga", 0.6667, 0.8333, 0.2307], ["Ga", 0.5, 0.0, 0.2307], ["Ga", 0.6667, 0.3333, 0.2307], ["Ga", 0.8333, 0.6667, 0.2307], ["Ga", 0.8333, 0.1667, 0.2307], ["N", 0.1667, 0.6667, 0.2449], ["N", 0.3333, 1.0, 0.2449], ["N", 0.1667, 0.1667, 0.2449], ["N", 0.3333, 0.5, 0.2449], ["N", 0.5, 0.8333, 0.2449], ["N", 0.5, 0.3333, 0.2449], ["N", 0.6667, 0.6667, 0.2449], ["N", 0.8333, 1.0, 0.2449], ["N", 0.6667, 0.1667, 0.2449], ["N", 0.8333, 0.5, 0.2449], ["N", 0.0, 0.8333, 0.2449], ["N", 1.0, 0.3333, 0.2449], ["H", 0.3333, 1.0, 0.2676], ["H", 0.1667, 0.1667, 0.2676], ["H", 0.3333, 0.5, 0.2676], ["H", 0.5, 0.8333, 0.2676], ["H", 0.6667, 0.6667, 0.2676], ["H", 0.6667, 0.1667, 0.2676], ["H", 0.8333, 0.5, 0.2676], ["H", 0.0, 0.8333, 0.2676], ["H", 1.0, 0.3333, 0.2676], ["O", 0.6748, 0.2172, 0.9036], ["N", 0.194, 0.8587, 0.9555], ["N", 0.991, 0.9838, 0.6675], ["N", 0.6395, 0.3926, 0.7108], ["Zr", 0.3293, 0.3699, 0.9261], ["O", 0.5163, 0.8171, 0.9065], ["Zr", 0.2699, 0.6642, 0.7564], ["Al", 0.0997, 0.6547, 0.696], ["O", 0.6651, 0.6843, 0.7906], ["O", 0.7837, 0.4969, 0.8762], ["O", 0.9524, 0.2443, 0.9109], ["O", 0.5073, 0.0245, 0.6636], ["O", 0.6701, 0.8964, 0.8309], ["O", 0.3491, 0.0032, 0.8994], ["Zr", 0.9728, 0.7061, 0.7533], ["O", 0.0502, 0.6387, 0.8508], ["Zr", 0.1791, 0.1607, 0.6905], ["Zr", 0.0068, 0.4801, 0.8225], ["N", 0.9342, 0.6354, 0.7109], ["O", 0.3453, 0.1596, 0.7162], ["O", 0.9625, 0.4848, 0.9085], ["O", 0.6091, 0.6332, 0.715], ["O", 0.8393, 0.8166, 0.7464], ["Al", 0.6302, 0.512, 0.7851], ["Zr", 0.1484, 0.527, 0.9341], ["O", 0.663, 0.787, 0.9573], ["O", 0.8986, 0.2643, 0.7867], ["Zr", 0.3795, 0.8537, 0.9351], ["Al", 0.6564, 0.6763, 0.6771], ["Zr", 0.8254, 0.1042, 0.8187], ["O", 0.3369, 0.3834, 0.7158], ["N", 0.9948, 0.1556, 0.7132], ["N", 0.143, 0.5189, 0.7122], ["Zr", 0.5108, 0.1899, 0.6891], ["O", 0.3407, 0.1765, 0.6622], ["O", 0.7677, 0.7074, 0.85], ["Zr", 0.3259, 0.5481, 0.6918], ["N", 0.0448, 0.8132, 0.8923], ["O", 0.6782, 0.8445, 0.6647], ["Al", 0.9842, 0.8152, 0.6845], ["Zr", 0.2864, 0.9936, 0.743], ["O", 0.6764, 0.3296, 0.9607], ["N", 0.1261, 0.9404, 0.8349], ["O", 0.3654, 0.7611, 0.8472], ["N", 0.313, 0.6692, 0.9574], ["O", 0.4899, 0.3154, 0.9092], ["N", 0.3372, 0.1734, 0.9549], ["O", 0.4748, 0.4392, 0.7623], ["Al", 0.7429, 0.3158, 0.8693], ["O", 0.4895, 0.5927, 0.8423], ["O", 0.8029, 0.8689, 0.9003], ["N", 0.0418, 0.5701, 0.7762], ["O", 0.3746, 0.978, 0.8317], ["Zr", 0.3917, 0.6477, 0.8805], ["N", 0.1709, 0.3514, 0.9554], ["Al", 0.6517, 0.7299, 0.8271], ["O", 0.3415, 0.1009, 0.7864], ["Zr", 0.1256, 0.1054, 0.8131], ["Zr", 0.4794, 0.8754, 0.8114], ["N", 0.4288, 0.6917, 0.7869], ["O", 0.6779, 0.3384, 0.6608], ["Zr", 0.5195, 0.2137, 0.8119], ["Zr", 0.2255, 0.8465, 0.8652], ["O", 0.2402, 0.7038, 0.9004], ["O", 0.2329, 0.4556, 0.8986], ["O", 0.2932, 0.2979, 0.8184], ["Zr", 0.6179, 0.7701, 0.7529], ["O", 0.0925, 0.9539, 0.7165], ["Zr", 0.3171, 0.4905, 0.8109], ["N", 0.1983, 0.4371, 0.7692], ["O", 0.4944, 0.5427, 0.6628], ["N", 0.6323, 0.28, 0.7717], ["N", 0.5126, 0.0494, 0.7239], ["N", 0.8762, 0.2942, 0.8488], ["O", 0.9802, 0.4659, 0.9626], ["N", 0.1667, 0.3409, 0.6677], ["O", 0.1769, 0.1657, 0.7614], ["O", 0.6275, 0.0993, 0.8083], ["Al", 0.6417, 0.7655, 0.9193], ["O", 0.715, 0.951, 0.7147], ["Al", 0.7961, 0.5024, 0.6825], ["Zr", 0.6812, 0.1391, 0.7584], ["O", 0.0247, 0.0285, 0.9566], ["Al", 0.4967, 0.1717, 0.8924], ["Al", 0.2825, 0.3435, 0.7543], ["O", 0.8657, 0.1707, 0.9605], ["Zr", 0.9977, 0.326, 0.6908], ["N", 0.1623, 0.4584, 0.8388], ["Al", 0.9624, 0.6172, 0.8863], ["Al", 0.5232, 0.4533, 0.7232], ["Zr", 0.9794, 0.0179, 0.7476], ["Al", 0.0118, 0.3971, 0.7604], ["O", 0.354, 0.708, 0.6648], ["N", 0.8094, 0.6665, 0.6651], ["N", 0.4333, 0.7224, 0.724], ["Zr", 0.0519, 0.2873, 0.871], ["O", 0.1059, 0.8977, 0.7736], ["O", 0.9621, 0.4895, 0.6667], ["Zr", 0.1732, 0.9965, 0.9322], ["N", 0.5608, 0.2583, 0.8572], ["O", 0.4949, 0.4551, 0.959], ["O", 0.1221, 0.7908, 0.6672], ["Zr", 0.5976, 0.4864, 0.8667], ["Al", 0.7451, 0.4047, 0.7428], ["Zr", 0.5231, 0.897, 0.6968], ["O", 0.1533, 0.1831, 0.9086], ["O", 0.8558, 0.3272, 0.7337], ["Al", 0.2376, 0.9324, 0.8037], ["O", 0.3203, 0.8585, 0.7801], ["N", 0.527, 0.5789, 0.8998], ["Zr", 0.9299, 0.8849, 0.8688], ["N", 0.9889, 0.1051, 0.8477], ["O", 0.6567, 0.9487, 0.7727], ["O", 0.5963, 0.4351, 0.8192], ["O", 0.9357, 0.0405, 0.7912], ["O", 0.5194, 0.0046, 0.9596], ["Al", 0.0241, 0.1787, 0.9392], ["Zr", 0.8273, 0.3034, 0.936], ["Al", 0.518, 0.3115, 0.9487], ["O", 0.7786, 0.551, 0.7644], ["O", 0.2014, 0.7861, 0.7276], ["O", 0.8381, 0.153, 0.6646], ["Al", 0.8459, 0.0135, 0.6841]]}, "definitions": "The barrier for holes is the channel's valence edge less the insulator's, and that for electrons is the insulator's conduction edge less the channel's. By our own rule, the glass's valence edge passes over one filled level for every 20 anions, which in oxides usually puts it 0.2 to 0.7 eV under the highest, and with nitrogen can put it further. Its conduction edge passes over up to as many empty levels that are spread over fewer than ten atoms.", "run_times": ["r²SCAN and HSE06 on the channel's crystal (4 atoms): 11 s on 16 vCPUs (Intel Xeon).", "melt, quench and vibrations of the glass with PET-MAD, 6 runs (110 atoms): 2,442 to 2,514 s each on 4 vCPUs (AMD EPYC).", "r²SCAN relaxation of the glass in the DFT code, 6 runs (110 atoms): 165 to 437 s each on 16 vCPUs (AMD EPYC).", "levels of the glass in the DFT code, once with HSE06 and twice with dielectric-dependent PBE0, 6 runs (110 atoms): 210 to 384 s each on 16 vCPUs (AMD EPYC, Intel Xeon).", "melt and quench of the insulator on the channel with PET-MAD, 10 runs (291 atoms): 692 to 2,044 s each on 16 vCPUs (AMD EPYC, Intel Xeon).", "r²SCAN relaxation of the stack in the DFT code, 10 runs (381 atoms): 351 to 694 s each on 16 vCPUs (AMD EPYC, Intel Xeon)."]}